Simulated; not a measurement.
{"what": "The least recoil energy that knocks SiCl off a surface, as in sputtering and in the ion step of plasma atomic layer etching", "surface": "bare Si(100), with buckled dimers (p(2×2)), then modified (added HCl: 4 in the cell, or 3.4 per nm²)", "kick": "It's given to the group SiCl, led by its Si, along the outward normal. All its atoms get the same velocity, whereas a real collision usually hits one. Of a recoil of the Si alone, only 44% would be the motion of the group as a whole, so its threshold could be quite different.", "series": "Other records change the material, its ending, the modifier, its coverage, the kicked atoms or the angle.", "method": "Born–Oppenheimer molecular dynamics in plane-wave PAW DFT, with r²SCAN in VASP, a cutoff of 400 eV and no dipole correction. It has a shifted 2×2 mesh, Gaussian smearing of 0.08 eV, whose free energy it follows, and the PAW files Cl, H and Si.", "search": "The kicked atoms are given one common velocity, and the rest start still, at 0 K. Velocity Verlet moves them on VASP's forces, with no thermostat and a time step that keeps each move under about 0.1 Å. As bonds stretch, the electrons are solved again from spin-polarised starts, and a lower state is taken. A trial near the threshold then goes back to about where that state became the lower. The energy that it still gains is added to the outward motion of the kicked atoms and their ligands. A trial ends once the leading atom has turned back, or has come clear, with whatever it carries, by 2.5 Å more than the covalent radii's sum and at least 4 Å, or by 0.8 Å less once it's over the whole slab and pulled by under 0.2 eV/Å. One that does neither in 1.6 ps or 700 steps, or that nears the slab's next image, counts as not leaving. One that is clear counts as leaving if it has energy to spare. That is its kinetic energy along the normal, less the binding that remains and the numerical drift of the total energy, of which a hot molecule, or one with atoms that weren't kicked, is charged only its rise's share. The binding comes from the slab and the fragment calculated apart, each neutral and as it stands. Kicks are tried until one that takes it off and one that doesn't lie within 6%. That assumes that a stronger kick never does less, which can fail where the atom runs into others or can take them with it. Where that seemed likely, a weaker kick was tried too.", "limits": "This is one site and one direction, and counts only the first flight. What leaves is taken to be neutral, and the electrons stay in their lowest state that was found. Their total spin is free to change, which a real flight may be too quick for, and would then cost more. There are no vibrations, which would spread the threshold, and no spin–orbit coupling, which would lower it for a heavy open-shell atom. It isn't the ion energy at which sputtering begins, since an ion passes on only part of its energy, and that has to be turned outwards.", "check_against_measurements": "Three thresholds in r²SCAN were checked against electron-beam damage. A threshold's largest part is the energy to free an atom, which was checked by 24 elements' cohesive energies, without zero-point or spin–orbit terms. In r²SCAN those are a mean of 0.36 eV (6%) off, and the differences between elements 0.51 eV (25%), of which 94% have the right sign. The three thresholds meet the marks that were set beforehand, but those differences miss theirs, of 20%, so a comparison between elemental solids is rough. Si's own cohesive energy is 4.67 eV, 0.2% over its sublimation enthalpy at 298 K (CODATA, 1989). Its bonds to other elements weren't checked.", "slab": "Cl₄H₂₀Si₅₆, over 118 Å². The slab was cut from the bulk crystal, with 7 atomic layers and an H-capped back. The lowest 2 layers and their H are held. Of the surface before its modification: The p(2×2) buckling stands in for the real face's closely related c(4×2). The modified layer is the lowest, in r²SCAN+rVV10 in our DFT code, of those that learned potentials proposed after 8,499 trial structures. A plasma leaves a layer that is less ordered, and often thicker. Its lattice is r²SCAN+rVV10's, from our DFT code. Its free atoms were relaxed in r²SCAN in VASP, to a largest force of 0.02 eV/Å.", "threshold_in_r²SCAN": {"eV": 9.72, "between_eV": [9.604, 10.13], "found": "where the spare energy vanishes, by interpolation", "the_Si_leaves_just_above_it_as": "SiCl", "ratio_to_the_frozen_removal_energy": 1.55}, "the_kicked_atoms": {"about": "In r²SCAN, before the kick. Bonds are judged by distance, up to 1.25 times the covalent radii's sum, but none is counted between a compound's cations, and only one for an H on a non-metal. Bader's charges scatter by about 0.1 e between like atoms, and divide a bond between the host's own atoms unreliably.", "kicked_mass_Da": 63.5, "depth_of_the_Si_under_the_highest_atom_Å": 1.95, "bonds_to_the_rest_Å": {"Si–Si": [2.35, 2.35, 2.42]}, "bonds_within_the_group_Å": {"Si–Cl": [2.07]}, "Bader_charges_e": {"the_kicked_Si": 0.63, "the_whole_group": -0.12, "mean_of_the_atoms_that_hold_it": {"Si": 0.25}}, "the_slab's_gap_on_these_k_points_eV": 1.63}, "frozen_removal_energy": {"about": "The energy to take the kicked atoms far away with every atom frozen, theirs and the slab's, as single points on the r²SCAN structure. The slab and the free atoms are each neutral, and each the lowest that a few starting spins led to. The other methods start from r²SCAN's electronic states, and only rVV10 has long-range dispersion. Nothing relaxes, so it's more than a desorption energy.", "eV": {"r²SCAN": 6.29, "r²SCAN+rVV10": 6.53, "PBEsol": 6.25, "RPBE": 5.49, "HSE06": 6.34}, "the_methods": "agree that it costs energy", "spread_eV": 1.04, "spread_%_of_r²SCAN's": 16.5, "moments_in_r²SCAN_μB": {"free SiCl": 1, "the slab that is left": 1.0}}, "trials_in_r²SCAN": [{"kick_eV": 9.103, "outcome": "the Si turned back, while still moving fast sideways", "after_fs": 195, "steps_calculated": 92, "highest_rise_of_the_group's_centre_Å": 3.15, "drift_of_the_total_energy_%_of_the_kick": 1.8}, {"kick_eV": 9.604, "outcome": "SiCl comes clear, but would fall back", "after_fs": 210, "steps_calculated": 109, "highest_rise_of_the_group's_centre_Å": 3.9, "kinetic_energy_along_the_normal_eV": 0.04, "binding_that_remains_eV": 0.12, "spare_eV": -0.14, "gained_by_changes_of_spin_state_eV": 0.04, "drift_of_the_total_energy_%_of_the_kick": 1.8}, {"kick_eV": 10.13, "outcome": "SiCl leaves", "after_fs": 153, "steps_calculated": 74, "highest_rise_of_the_group's_centre_Å": 4.18, "kinetic_energy_along_the_normal_eV": 0.74, "binding_that_remains_eV": 0.14, "spare_eV": 0.52, "gained_by_changes_of_spin_state_eV": 0.06, "drift_of_the_total_energy_%_of_the_kick": 1.1}, {"kick_eV": 11.38, "outcome": "SiCl leaves", "after_fs": 88, "steps_calculated": 55, "highest_rise_of_the_group's_centre_Å": 3.59, "kinetic_energy_along_the_normal_eV": 3.38, "binding_that_remains_eV": 0.26, "spare_eV": 3.06, "gained_by_changes_of_spin_state_eV": 0.02, "drift_of_the_total_energy_%_of_the_kick": 0.5}], "the_slowest_flight_that_left": {"about": "In r²SCAN, after the kick of 10.13 eV. The rise, the kinetic energy and the pull are along the normal, for the centre of mass of the kicked atoms with any ligands that hung on them, less any that have broken away. Their moment is that within the PAW spheres, which hold only part of it.", "columns": ["fs", "rise_Å", "kinetic_energy_eV", "the_cell's_potential_energy_eV", "pull_back_eV_per_Å", "moment_μB"], "rows": [[9.46, 0.52, 9.13, 0.97, 3.53, 0.0], [19.58, 1.02, 6.96, 2.86, 4.86, 0.0], [32.64, 1.55, 4.42, 4.93, 3.84, 0.0], [47.73, 2.05, 3.01, 6.16, 1.96, 0.0], [65.33, 2.55, 2.18, 6.93, 1.72, 0.0], [85.13, 3.01, 1.47, 7.22, 1.28, 0.0], [111.53, 3.51, 1.02, 7.85, 0.67, 0.17], [142.33, 4.02, 0.78, 8.11, 0.29, 0.28]], "hardest_pull_eV_per_Å": 4.95, "at_a_rise_of_Å": 1.18, "as_SiCl_comes_clear": {"angle_from_the_normal_deg": 24, "kinetic_energy_of_its_sideways_motion_eV": 0.14, "kinetic_energy_of_its_rotation_and_vibration_eV": 0.34, "kinetic_energy_of_the_slab_eV": 1.16, "largest_move_of_an_atom_of_the_slab_Å": 1.06}}, "tests_of_the_method": {"The frozen removal energy in r²SCAN on a Γ-centred 3×3 mesh": {"eV": 6.29, "difference_eV": 0.0, "difference_%": 0.0}}, "structure": {"about": "In Å, with atoms counted from 0.", "cell": [[10.872, 0.0, 0.0], [0.0, 10.872, 0.0], [0.0, 0.0, 24.9]], "symbols": ["Si", "Si", "Si", "Si", "Si", "Si", "Si", "Si", "Si", "Si", "Si", "Si", "Si", "Si", "Si", "Si", "H", "H", "H", "H", "H", "H", "H", "H", "H", "H", "H", "H", "H", "H", "H", "H", "Si", "Si", "Si", "Si", "Si", "Si", "Si", "Si", "Si", "Si", "Si", "Si", "Si", "Si", "Si", "Si", "Si", "Si", "Si", "Si", "Si", "Si", "Si", "Si", "Si", "Si", "Si", "Si", "Si", "Si", "Si", "Si", "Si", "Si", "Si", "Si", "Si", "Si", "Si", "Si", "Cl", "Cl", "Cl", "H", "H", "H", "H", "Cl"], "positions": [[5.436, 5.436, 2.928], [8.154, 8.154, 2.928], [5.436, 0.0, 2.928], [8.154, 2.718, 2.928], [0.0, 5.436, 2.928], [2.718, 8.154, 2.928], [0.0, 0.0, 2.928], [2.718, 2.718, 2.928], [9.513, 6.795, 4.287], [1.359, 9.513, 4.287], [9.513, 1.359, 4.287], [1.359, 4.077, 4.287], [4.077, 6.795, 4.287], [6.795, 9.513, 4.287], [4.077, 1.359, 4.287], [6.795, 4.077, 4.287], [4.622, 4.638, 2.007], [6.25, 6.233, 2.007], [7.356, 7.339, 2.007], [8.951, 8.968, 2.007], [4.644, 10.056, 2.0], [6.227, 0.815, 2.0], [7.338, 1.927, 2.0], [8.969, 3.509, 2.0], [0.791, 6.251, 2.0], [10.08, 4.62, 2.0], [3.533, 8.945, 2.0], [1.903, 7.362, 2.0], [0.814, 0.798, 2.007], [10.057, 10.074, 2.007], [1.92, 1.904, 2.007], [3.515, 3.532, 2.007], [8.173, 5.417, 5.643], [0.026, 8.128, 5.644], [8.132, 0.022, 5.644], [10.848, 2.742, 5.643], [2.696, 5.457, 5.644], [5.413, 8.177, 5.643], [2.737, 10.853, 5.643], [5.461, 2.692, 5.644], [1.361, 6.793, 7.087], [4.076, 9.515, 7.076], [1.357, 1.362, 6.923], [4.078, 4.075, 6.916], [6.793, 6.797, 6.923], [9.514, 9.511, 6.916], [6.796, 1.357, 7.087], [9.51, 4.078, 7.076], [-0.005, 5.431, 8.48], [2.722, 8.159, 8.479], [-0.004, -0.003, 8.237], [2.722, 2.722, 8.238], [5.432, 5.432, 8.237], [8.157, 8.158, 8.237], [5.432, 10.867, 8.481], [8.158, 2.722, 8.48], [4.157, 6.732, 9.725], [6.858, 9.431, 9.725], [3.996, 1.422, 9.725], [6.732, 4.158, 9.724], [9.431, 6.857, 9.724], [1.296, 9.594, 9.724], [9.594, 1.296, 9.725], [1.421, 3.996, 9.725], [3.22, 4.933, 10.919], [5.943, 7.645, 10.963], [2.211, 0.506, 10.964], [4.931, 3.223, 10.916], [7.646, 5.944, 10.962], [10.369, 8.656, 10.918], [8.659, 10.367, 10.917], [0.509, 2.209, 10.962], [10.856, 8.169, 12.869], [2.742, 5.413, 12.873], [5.421, 2.734, 12.865], [2.598, 0.12, 12.349], [0.125, 2.592, 12.348], [5.557, 8.031, 12.348], [8.03, 5.558, 12.348], [-2.703, -0.014, 12.867]], "held_atoms": [0, 1, 2, 3, 4, 5, 6, 7, 8, 9, 10, 11, 12, 13, 14, 15, 16, 17, 18, 19, 20, 21, 22, 23, 24, 25, 26, 27, 28, 29, 30, 31], "kicked_atoms": [64, 73], "direction_of_the_kick": [0, 0, 1], "moves_of_over_0.2_Å_by_the_end_of_the_trial_at_10.13_eV": {"Si 51": [0.1, 0.09, 0.22], "Si 52": [-0.09, -0.1, 0.22], "Si 54": [-0.04, 0.11, 0.27], "Si 55": [-0.1, 0.04, 0.28], "Si 56": [-0.35, -0.19, 0.04], "Si 57": [-0.16, -0.05, 0.15], "Si 58": [0.1, 0.15, 0.4], "Si 59": [-0.14, -0.09, 0.4], "Si 62": [0.04, 0.16, 0.15], "Si 63": [0.19, 0.35, 0.04], "Si 64": [-0.36, 0.36, 4.12], "Si 65": [-0.27, -0.18, 0.06], "Si 67": [0.16, -0.16, 0.79], "Si 71": [0.18, 0.28, 0.06], "Cl 73": [0.97, -0.97, 4.23], "Cl 74": [0.72, -0.72, 0.3], "H 75": [-0.21, 0.11, 0.18], "H 76": [0.13, 0.22, 0.06], "H 77": [-0.22, -0.14, 0.06], "H 78": [-0.1, 0.21, 0.18], "Cl 79": [0.15, -0.17, 0.1]}}, "run_times": ["r²SCAN relaxation in VASP (80 atoms): 219 s on 32 vCPUs (Intel Xeon).", "single point in VASP (r²SCAN), 7 runs (78 to 80 atoms): 62 to 539 s each on 32 vCPUs (AMD EPYC, Intel Xeon).", "single points of a free atom or molecule in VASP, in several spin states (r²SCAN), 4 runs (2 atoms): 43 to 97 s each on 16 vCPUs (AMD EPYC, Intel Xeon).", "a leg of a r²SCAN trajectory in VASP, 8 runs (80 atoms): 1,193 to 5,075 s each on 32 vCPUs (AMD EPYC, Intel Xeon).", "single points in VASP (r²SCAN, r²SCAN+rVV10, PBEsol, RPBE), 2 runs (78 to 80 atoms): 163 to 388 s each on 32 vCPUs (AMD EPYC, Intel Xeon).", "single points of a free atom or molecule in VASP, in several spin states (r²SCAN, r²SCAN+rVV10, PBEsol, RPBE) (2 atoms): 73 s on 16 vCPUs (AMD EPYC).", "r²SCAN single point in VASP, with Bader's charges by critic2 (80 atoms): 112 s on 32 vCPUs (AMD EPYC).", "single points in VASP (r²SCAN, HSE06), 2 runs (78 to 80 atoms): 565 to 2,464 s each on 32 vCPUs (Intel Xeon).", "single points of a free atom or molecule in VASP, in several spin states (r²SCAN, HSE06) (2 atoms): 103 s on 16 vCPUs (AMD EPYC)."]}